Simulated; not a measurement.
{"formula": "NiRh3Ir", "space_group": "P-1", "property": "band gap", "method": {"name": "HSE06, without phonons or spin–orbit coupling", "program": "dft", "known_error": "In our tests HSE06 closed several narrow gaps, of up to 0.3 eV, and an optical one of 0.75 eV. A zero can also be false where the real crystal has a lower symmetry."}, "notes": ["The remaining notes are on the crystal's structure and ground state.", "r²SCAN can give a metal moments that are too large, or that the real one lacks, and can choose the wrong order."], "caution": "The crystal's structure or ground state is in some doubt; see the notes after the results.", "values": {"band_gap_eV": 0.0}, "structure": {"cell": {"a": 4.609, "b": 4.628, "c": 6.995, "alpha": 109.01, "beta": 102.63, "gamma": 99.76}, "sites": [["Ni", "2i", 0.1469, 0.295, 0.0483], ["Rh", "2i", 0.2486, 0.5014, 0.7565], ["Rh", "2i", 0.3473, 0.6963, 0.4477], ["Rh", "2i", 0.4433, 0.8973, 0.1464], ["Ir", "2i", 0.0482, 0.0957, 0.3453]], "relaxed_in": "r²SCAN", "starting_structure": "a calculated one from the Alexandria database"}, "ground_state": {"method": "r²SCAN", "program": "dft", "energy_above_hull_meV_per_atom": 33, "band_gap_eV": 0.0, "band_gap_with_spin_orbit_eV": 0.0, "magnetic_order": "ferromagnetic", "kind_of_order_is_decided_in_this_method": false}, "notes_on_the_results": {"notes": ["Neither spin has a gap at the Fermi level in HSE06.", "The remaining notes are on the crystal's structure and ground state.", "The magnetic order is undecided, since the lowest states are too close to rank with confidence."]}, "run_times": {"this_property": ["HSE06 single point with band energies (10 atoms, 120 k-points, bands at 13 k-points, spin-polarised): 2.0 min on 16 vCPUs (AMD EPYC).", "HSE06 single point (10 atoms, 120 k-points, spin-polarised): 85 s on 16 vCPUs (AMD EPYC).", "Together these used 54 vCPU-minutes."]}}